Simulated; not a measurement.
{"series": "V adatoms on faces of W", "what_changes": "the face", "about": "These values are gathered from the members' own records, and the series may have further members that aren't given here. A pair of members is compared in the methods that have both. The methods disagree on it if two put it in opposite orders, each by more than any stated margin, and it's otherwise too close to tell if one is within that margin. Signs are counted likewise. A percentage is null where the mean size is within the margin. Agreement between methods doesn't show that they're right.", "quantities": [{"quantity": "barrier for hopping, in the easiest direction, in eV", "methods_and_checks": ["Plane-wave PAW in the DFT code. Sites and paths were searched on a learned potential that was corrected to each member's first method, and were converged in every semilocal one, while any hybrid's values are single points. A barrier for hopping is the highest saddle on the lowest route that was found from the adatom's lowest site to a copy of it, less that site's energy. On flat faces, mostly of metals, r²SCAN+rVV10's barriers have a median error of 26% against 87 measurements, which misses our mark of 20%."], "members": [{"member": "W(100)", "note": "Its own record lists a doubt.", "r²SCAN+rVV10": 1.186, "PBEsol": 1.342, "RPBE": 1.311}, {"member": "W(110)", "note": "Its own record lists a doubt.", "r²SCAN+rVV10": 0.567, "PBEsol": 0.597, "RPBE": 0.566}, {"member": "W(211)", "note": "Its own record lists a doubt.", "PBEsol": 0.618, "r²SCAN+rVV10": 0.535, "RPBE": 0.58}], "agreement": {"margin": 0.02, "all methods": {"on_each_member's_sign": {"agree": 3, "disagree": 0}, "on_each_pair's_order": {"agree": 2, "disagree": 1}}, "PBEsol against r²SCAN+rVV10": {"on_each_member's_sign": {"agree": 3, "disagree": 0}, "on_each_pair's_order": {"agree": 2, "disagree": 1}, "mean_difference": 0.0897, "mean_absolute_difference_as_percent_of_the_mean_size": 11.8, "mean_absolute_difference_in_changes_between_members_as_percent_of_their_mean_size": 19.4}, "RPBE against r²SCAN+rVV10": {"on_each_member's_sign": {"agree": 3, "disagree": 0}, "on_each_pair's_order": {"agree": 2, "disagree": 0, "too_close_to_tell": 1}, "mean_difference": 0.0563, "mean_absolute_difference_as_percent_of_the_mean_size": 7.5, "mean_absolute_difference_in_changes_between_members_as_percent_of_their_mean_size": 19.4}}}, {"quantity": "barrier for hopping, in any other direction, in eV", "methods_and_checks": ["Plane-wave PAW in the DFT code. Sites and paths were searched on a learned potential that was corrected to each member's first method, and were converged in every semilocal one, while any hybrid's values are single points. A barrier for hopping is the highest saddle on the lowest route that was found from the adatom's lowest site to a copy of it, less that site's energy. On flat faces, mostly of metals, r²SCAN+rVV10's barriers have a median error of 26% against 87 measurements, which misses our mark of 20%."], "members": [{"member": "W(100)", "note": "Its own record lists a doubt.", "r²SCAN+rVV10": 1.64, "PBEsol": 2.001, "RPBE": 1.762}, {"member": "W(211)", "note": "Its own record lists a doubt.", "PBEsol": 2.398, "r²SCAN+rVV10": 1.951, "RPBE": 1.979}], "agreement": {"margin": 0.02, "all methods": {"on_each_member's_sign": {"agree": 2, "disagree": 0}, "on_each_pair's_order": {"agree": 1, "disagree": 0}}, "PBEsol against r²SCAN+rVV10": {"on_each_member's_sign": {"agree": 2, "disagree": 0}, "on_each_pair's_order": {"agree": 1, "disagree": 0}, "mean_difference": 0.404, "mean_absolute_difference_as_percent_of_the_mean_size": 22.5, "mean_absolute_difference_in_changes_between_members_as_percent_of_their_mean_size": 27.7}, "RPBE against r²SCAN+rVV10": {"on_each_member's_sign": {"agree": 2, "disagree": 0}, "on_each_pair's_order": {"agree": 1, "disagree": 0}, "mean_difference": 0.075, "mean_absolute_difference_as_percent_of_the_mean_size": 4.2, "mean_absolute_difference_in_changes_between_members_as_percent_of_their_mean_size": 30.2}}}, {"quantity": "barrier for exchange with a surface atom, in eV", "methods_and_checks": ["Plane-wave PAW in the DFT code. Sites and paths were searched on a learned potential that was corrected to each member's first method, and were converged in every semilocal one, while any hybrid's values are single points. In an exchange the adatom takes a surface atom's place, and that atom becomes the adatom. On flat faces, mostly of metals, r²SCAN+rVV10's barriers have a median error of 26% against 87 measurements, which misses our mark of 20%."], "members": [{"member": "W(100)", "note": "Its own record lists a doubt.", "r²SCAN+rVV10": 2.159, "PBEsol": 2.035, "RPBE": 2.096}, {"member": "W(211)", "note": "Its own record lists a doubt.", "PBEsol": 1.846, "r²SCAN+rVV10": 2.115, "RPBE": 1.797}], "agreement": {"margin": 0.02, "all methods": {"on_each_member's_sign": {"agree": 2, "disagree": 0}, "on_each_pair's_order": {"agree": 1, "disagree": 0}}, "PBEsol against r²SCAN+rVV10": {"on_each_member's_sign": {"agree": 2, "disagree": 0}, "on_each_pair's_order": {"agree": 1, "disagree": 0}, "mean_difference": -0.196, "mean_absolute_difference_as_percent_of_the_mean_size": 9.2, "mean_absolute_difference_in_changes_between_members_as_percent_of_their_mean_size": 329.5}, "RPBE against r²SCAN+rVV10": {"on_each_member's_sign": {"agree": 2, "disagree": 0}, "on_each_pair's_order": {"agree": 1, "disagree": 0}, "mean_difference": -0.191, "mean_absolute_difference_as_percent_of_the_mean_size": 8.9, "mean_absolute_difference_in_changes_between_members_as_percent_of_their_mean_size": 579.5}}}, {"quantity": "adsorption energy, in eV", "methods_and_checks": ["Plane-wave PAW in the DFT code. Sites and paths were searched on a learned potential that was corrected to each member's first method, and were converged in every semilocal one, while any hybrid's values are single points. An adsorption energy is from the clean slab and the free atom, and is negative where the atom binds. Against 26 measured adsorption energies of metal atoms, nearly all on metals, r²SCAN+rVV10's median error is 26% (0.53 eV; always guessing the measured median gives 15%), and it binds too strongly in 21. That misses our mark of 10%."], "members": [{"member": "W(100)", "note": "Its own record lists a doubt.", "r²SCAN+rVV10": -5.07, "PBEsol": -6.197, "RPBE": -5.009}, {"member": "W(110)", "note": "Its own record lists a doubt.", "r²SCAN+rVV10": -4.696, "PBEsol": -5.399, "RPBE": -4.502}, {"member": "W(211)", "note": "Its own record lists a doubt.", "PBEsol": -5.847, "r²SCAN+rVV10": -4.992, "RPBE": -4.779}], "agreement": {"margin": 0.02, "all methods": {"on_each_member's_sign": {"agree": 3, "disagree": 0}, "on_each_pair's_order": {"agree": 3, "disagree": 0}}, "PBEsol against r²SCAN+rVV10": {"on_each_member's_sign": {"agree": 3, "disagree": 0}, "on_each_pair's_order": {"agree": 3, "disagree": 0}, "mean_difference": -0.895, "mean_absolute_difference_as_percent_of_the_mean_size": 18.2, "mean_absolute_difference_in_changes_between_members_as_percent_of_their_mean_size": 113.4}, "RPBE against r²SCAN+rVV10": {"on_each_member's_sign": {"agree": 3, "disagree": 0}, "on_each_pair's_order": {"agree": 3, "disagree": 0}, "mean_difference": 0.156, "mean_absolute_difference_as_percent_of_the_mean_size": 3.2, "mean_absolute_difference_in_changes_between_members_as_percent_of_their_mean_size": 40.6}}}]}